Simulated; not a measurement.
{"formula": "C16H24Cl2N2O4", "space_group": "P-1", "property": "relaxed structure and formation energy", "method": {"name": "r²SCAN+rVV10", "program": "dft", "known_error": "On molecular and organic crystals with hydrogen in our tests, none with a Hubbard U, it put 14 formation energies 0.1 eV per atom below their measured enthalpies, and made volumes 5% too small, on average. Its competing phases and elements may have used any of our builds. Put on one zero, their energies agreed within 0.13 meV per atom in nine of ten, but about one magnetic run in fifty ended in another state."}, "notes": ["The hull is built from a list of measured and predicted phases of these elements, in the same method. Most of those were relaxed by a learned potential and then loosely by DFT, which in a few left the potential's cell as it was.", "The formation energy leaves out zero-point energy, which matters with so much hydrogen, and in our tests those of compounds rich in N–H bonds lay 0.06 to 0.19 eV per atom below their measured enthalpies.", "The cohesive energy is relative to free atoms, and not to free molecules.", "An organic compound can lie far above the hull and still keep, since its bonds change only over high barriers.", "The groups are judged by their atoms' distances, and leave out bonds to metals.", "A label such as C1 counts that element's sites, in the structure's order.", "The formation energy is relative to graphite, H₂ molecules, O₂ molecules, N₂ molecules and Cl₂ molecules.", "Our list of phases has no other structure of this formula, so none was compared."], "caution": "Some of these results are doubtful; see the notes after them.", "structure": {"cell": {"a": 5.095, "b": 8.584, "c": 10.194, "alpha": 113.84, "beta": 94.91, "gamma": 95.25}, "sites": [["C", "2i", 0.0266, 0.2919, 0.0702], ["C", "2i", 0.0586, 0.1664, 0.625], ["C", "2i", 0.0822, 0.1848, 0.1555], ["C", "2i", 0.1688, 0.8718, 0.4987], ["C", "2i", 0.2112, 0.0365, 0.6147], ["C", "2i", 0.2132, 0.2994, 0.3096], ["C", "2i", 0.2737, 0.4079, 0.075], ["C", "2i", 0.4658, 0.403, 0.3045], ["H", "2i", 0.0472, 0.7895, 0.0435], ["H", "2i", 0.0781, 0.3869, 0.3691], ["H", "2i", 0.1013, 0.8909, 0.8432], ["H", "2i", 0.1249, 0.6272, 0.8838], ["H", "2i", 0.2165, 0.0931, 0.1015], ["H", "2i", 0.2277, 0.4969, 0.0275], ["H", "2i", 0.2649, 0.2226, 0.3685], ["H", "2i", 0.274, 0.595, 0.2852], ["H", "2i", 0.3973, 0.6822, 0.7544], ["H", "2i", 0.4202, 0.3315, 0.0166], ["H", "2i", 0.4301, 0.5105, 0.5897], ["H", "2i", 0.4255, 0.4122, 0.77], ["O", "2i", 0.0898, 0.3147, 0.7262], ["O", "2i", 0.2991, 0.7534, 0.4885], ["N", "2i", 0.4002, 0.5118, 0.2266], ["Cl", "2i", 0.473, 0.078, 0.7519]], "relaxed_in": "r²SCAN+rVV10", "before_relaxation": {"source": "a measured one from the Crystallography Open Database", "space_group": "P-1", "cell": {"a": 5.124, "b": 8.706, "c": 10.451, "alpha": 114.41, "beta": 95.56, "gamma": 95.07}, "sites": [["C", "2i", 0.0266, 0.2924, 0.0712], ["C", "2i", 0.0576, 0.1656, 0.6242], ["C", "2i", 0.082, 0.1879, 0.1551], ["C", "2i", 0.1672, 0.873, 0.4991], ["C", "2i", 0.2079, 0.0373, 0.6152], ["C", "2i", 0.2119, 0.3028, 0.3073], ["C", "2i", 0.2743, 0.4072, 0.0777], ["C", "2i", 0.4625, 0.4084, 0.3058], ["H", "2i", 0.035, 0.778, 0.027], ["H", "2i", 0.087, 0.38, 0.359], ["H", "2i", 0.087, 0.877, 0.847], ["H", "2i", 0.109, 0.635, 0.888], ["H", "2i", 0.204, 0.106, 0.108], ["H", "2i", 0.237, 0.485, 0.036], ["H", "2i", 0.252, 0.235, 0.357], ["H", "2i", 0.285, 0.581, 0.274], ["H", "2i", 0.407, 0.667, 0.745], ["H", "2i", 0.413, 0.338, 0.032], ["H", "2i", 0.449, 0.515, 0.603], ["H", "2i", 0.464, 0.421, 0.766], ["O", "2i", 0.0894, 0.3139, 0.7245], ["O", "2i", 0.2985, 0.7572, 0.4898], ["N", "2i", 0.396, 0.514, 0.2284], ["Cl", "2i", 0.467, 0.0785, 0.7516]]}}, "values": {"formation_energy_eV_per_atom": -0.298, "energy_above_hull_meV_per_atom": 199, "cohesive_energy_eV_per_atom": 4.53, "band_gap_eV": 1.83, "gap_is_direct": true, "least_direct_gap_eV": 1.83, "density_g_per_cm3": 1.57, "volume_Å3_per_atom": 8.38, "magnetic_order": "none", "covalent_groups_of_non_metals_per_formula_unit": {"C5H12N": 2, "C6Cl2O4": 1}, "dimensions_of_bonding": 0, "is_polar": false, "nearest_neighbours_Å": {"H–N": 1.04, "C–H": 1.09, "C–O": 1.24, "C–C": 1.39, "C–Cl": 1.75}, "neighbours": {"C1, C3 and C6": "2 H at 1.09 to 1.10 Å (107 to 108° apart) and 2 C at 1.51 to 1.53 Å (C–C–C 109 to 112°)", "C2 and C4": "1 O at 1.24 to 1.26 Å and 2 C at 1.39 to 1.54 Å", "C5": "2 C at 1.39 and 1.41 Å (124° apart) and 1 Cl at 1.75 Å", "C7 and C8": "2 H at 1.09 Å (108 to 109° apart), 1 N at 1.49 Å and 1 C at 1.51 to 1.52 Å (N–C–C 109 to 111°)", "H1, H2, H3, H4, H5, H6, H7, H9, H10 and H11": "1 C at 1.09 to 1.10 Å", "H8 and H12": "1 N at 1.04 Å, facing 1 O at 1.77 to 1.95 Å (N–H···O 133 to 161°)", "O1 and O2": "1 C at 1.24 to 1.26 Å", "N": "2 H at 1.04 Å (107° apart) and 2 C at 1.49 Å (C–N–C 112°)", "Cl": "1 C at 1.75 Å"}, "lowest_mixture_of_other_formulas": [{"formula": "C", "share_of_atoms": 0.292}, {"formula": "H2O", "space_group": "R-3", "share_of_atoms": 0.25, "formation_energy_eV_per_atom": -1.067, "structure_is_from": "the Materials Project"}, {"formula": "NH4Cl", "space_group": "P-43m", "share_of_atoms": 0.25, "formation_energy_eV_per_atom": -0.706, "structure_is_from": "the Materials Project"}, {"formula": "CH4", "space_group": "I-43m", "share_of_atoms": 0.208, "formation_energy_eV_per_atom": -0.258, "structure_is_from": "the Materials Project"}], "energy_above_that_mixture_meV_per_atom": 199}, "measured": ["Measured at 100 K: a = 5.124 Å, b = 8.706 Å, c = 10.451 Å, α = 114.41°, β = 95.56° and γ = 95.07° (Refat et al., Acta Crystallographica E, 2006; COD 2208946). The relaxed volume is 3.8% smaller. In the measured cell, the relaxed fractional coordinates put every atom but H within 0.05 Å of its measured place, and every H within 0.22 Å. A measured place of H is often rough, above all where it was found with X-rays, which hardly see H and put it too near the atom that it is bonded to.", "Measured: volume 8.71 Å³/atom (100 K, diffraction)."], "notes_on_the_results": {"notes": ["DFT reaches this structure both by itself and after a learned potential has taken the relaxation's first steps. No distortion of lower symmetry was looked for, except any that an order of spins or orbitals brings, so the crystal may be unstable against one.", "The strongest bonds, judged by their lengths, form separate C₅H₁₂N and C₆O₄Cl₂ groups, and the shortest contact between those is H–O at 1.77 Å. Between atoms other than H it is O–N at 2.77 Å.", "No moments survive from a start with parallel spins.", "The band gap is direct, at a point near k = (0.06, 0.3, 0.31). The valence bands are as high at the zone-boundary point k = (0, 0.5, −0.5), to within 0.01 eV. The conduction bands are as low at the zone-boundary point k = (0, 0, 0.5), to within 0.01 eV. Here k is in the reciprocal axes of the conventional cell.", "In our tests on crystals of molecules, so narrow a gap in r²SCAN+rVV10 was typically 25 to 40% narrower than HSE06's, which may itself be too narrow."]}, "run_times": {"relaxation_and_ground_state": ["The learned potential PET-MAD, first guess at the structure, which DFT may not use (48 atoms): 21 s on 4 vCPUs (Intel Xeon).", "r²SCAN+rVV10 single point, 2 runs (48 atoms, 24 k-points, spin-polarised): 10 to 12 s each on 16 vCPUs (AMD EPYC).", "r²SCAN+rVV10 relaxation, 4 runs (48 atoms): from 13 s (16 k-points, 7 steps) to 23 s (112 k-points, 2 steps) on 16 vCPUs (AMD EPYC), summing to 72 s.", "r²SCAN+rVV10 single point with band energies, 2 runs (48 atoms, 30 k-points): 12 s (bands at 46 k-points) and 17 s (bands at 113 k-points) on 16 vCPUs (AMD EPYC).", "Together these used 34 vCPU-minutes."]}}